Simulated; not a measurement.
{"material": "WSeS on MoSSe", "family": "stacked monolayers of transition-metal dichalcogenides", "design": {"first": "MoSSe", "second": "WSeS"}, "what": "The band offsets of one monolayer on another. The barrier for an electron is the second sheet's conduction edge less the first's, and for a hole the first's valence edge less the second's. Where a sheet's two faces are of different elements, the one named last faces the other sheet. A polar sheet's free structure may be given either way up. No sheet's stability was tested. Structures are Cartesian, in Å.", "method": "Each free sheet is relaxed in r²SCAN+rVV10 within its structure type, after a rough relaxation in PBEsol. Its band edges against the vacuum are HSE06's, with r²SCAN's shift by spin–orbit coupling. A slightly strained common cell, relaxed in r²SCAN+rVV10, adds the dipole that joining makes. It stands for a twisted or incommensurate stack, on which the spacing and binding depend. The sheets' mixing of states and screening of each other are left out, as are excitons, and an alloy is one ordered cell. All is in VASP, without spin polarisation.", "check_against_measurements": {"summary": "Five measured barriers for electrons, all between dichalcogenides of Mo, W or Pt, were missed by 0.07 eV on average, and the difference between two that share a sheet by 0.13 eV, against 0.29 for predicting no change. Three are differences of excitons' energies that neglect their binding, so are probably too small (Baranowski 2017, Catanzaro 2023, Zhao 2024), one is converted from a valence offset (Li 2021, with Goryca 2019's gaps), and the only one from tunnelling spectra was missed by 0.26 eV (Zhang 2025). No polar sheet, no sheet of Zr, Hf or Pd, and no gap or binding energy was checked.", "properties": {"barrier for electrons": {"bar": "missed, with only five measured junctions and four independent changes, where it asks for six of each (their error in a change was 0.13 eV, against 0.29 for predicting none)", "least_change_taken_as_resolved": "0.3 eV"}}, "failed": {"barrier for holes": "an error in a change of 1.12 eV, against a bar of 0.35 and 1.07 for predicting no change, mostly through three doubtful measurements among nine"}}, "caution": "Some of these results are doubtful; see the notes after them.", "first": {"name": "MoSSe", "formula": "MoSeS", "structure_type": "trigonal prisms, like MoS₂", "edges_against_the_facing_vacuum_eV": {"r2SCAN": {"valence": -5.475, "conduction": -3.816}, "HSE06": {"valence": -5.696, "conduction": -3.662}, "HSE06_with_spin_orbit_shift": {"valence": -5.606, "conduction": -3.668}}, "edges_in_this_cell's_zone": ["K", "K"], "gap_eV": 1.938, "least_direct_gap_eV": 1.938, "vacuum_rise_from_far_to_facing_side_eV": -0.748, "before_relaxing": {"symbols": ["S", "Mo", "Se"], "cell": [[3.1571, 0.0, 0.0], [-1.57855, 2.734129, 0.0], [0.0, 0.0, 17.374148]], "positions": [[-0.0, 1.822753, 7.0], [0.0, 0.0, 8.576602], [-0.0, 1.822753, 10.374148]]}, "relaxed": {"symbols": ["S", "Mo", "Se"], "cell": [[3.239897, 0.0, 0.0], [-1.619949, 2.805833, 0.0], [0.0, 0.0, 17.215508]], "positions": [[-0.0, 1.870555, 7.0], [-0.0, 0.0, 8.522285], [-0.0, 1.870555, 10.215508]]}}, "second": {"name": "WSeS", "formula": "WSeS", "structure_type": "trigonal prisms, like MoS₂", "edges_against_the_facing_vacuum_eV": {"r2SCAN": {"valence": -5.966, "conduction": -4.127}, "HSE06": {"valence": -6.168, "conduction": -3.981}, "HSE06_with_spin_orbit_shift": {"valence": -5.938, "conduction": -4.034}}, "edges_in_this_cell's_zone": ["K", "K"], "gap_eV": 1.904, "least_direct_gap_eV": 1.904, "vacuum_rise_from_far_to_facing_side_eV": 0.709, "before_relaxing": {"symbols": ["S", "W", "Se"], "cell": [[3.1702, 0.0, 0.0], [-1.5851, 2.745474, 0.0], [0.0, 0.0, 17.387262]], "positions": [[0.0, 1.830316, 7.0], [0.0, 0.0, 8.583144], [0.0, 1.830316, 10.387262]]}, "relaxed": {"symbols": ["S", "W", "Se"], "cell": [[3.237731, 0.0, 0.0], [-1.618866, 2.803957, 0.0], [0.0, 0.0, 17.230382]], "positions": [[-0.0, 1.869305, 7.0], [-0.0, 0.0, 8.529773], [-0.0, 1.869305, 10.230382]]}}, "alignment": "type II, with electrons in WSeS and holes in MoSSe, 1.61 eV apart", "barriers_from_first_into_second_eV": {"electron": -0.33, "hole": 0.296}, "stack": {"principal_strains": [[-0.0003, -0.0003], [0.0003, 0.0003]], "spacing_A": 3.504, "rigid_binding_meV_per_A2": 17.64, "rise_of_second_sheet_by_the_dipole_eV": 0.036, "before_relaxing": {"symbols": ["S", "Mo", "Se", "S", "Mo", "Se", "S", "Mo", "Se", "S", "Mo", "Se", "S", "Mo", "Se", "S", "Mo", "Se", "S", "Mo", "Se", "S", "W", "Se", "S", "W", "Se", "S", "W", "Se", "S", "W", "Se", "S", "W", "Se", "S", "W", "Se", "S", "W", "Se"], "cell": [[8.569096, 0.0, 0.0], [-4.284548, 7.421056, 0.0], [0.0, 0.0, 23.78489]], "positions": [[3.67247, 0.706768, 7.0], [5.508705, 1.060151, 8.522285], [3.67247, 0.706768, 10.215508], [3.060392, 3.88722, 7.0], [4.896626, 4.240603, 8.522285], [3.060392, 3.88722, 10.215508], [0.612079, 1.766918, 7.0], [2.448313, 2.120302, 8.522285], [0.612079, 1.766918, 10.215508], [2.448313, 7.067673, 7.0], [0.0, 0.0, 8.522285], [2.448313, 7.067673, 10.215508], [0.0, 4.947371, 7.0], [1.836235, 5.300754, 8.522285], [0.0, 4.947371, 10.215508], [6.120783, 2.827069, 7.0], [-0.612078, 3.180452, 8.522285], [6.120783, 2.827069, 10.215508], [-3.060391, 6.007522, 7.0], [-1.224157, 6.360905, 8.522285], [-3.060391, 6.007522, 10.215508], [5.206626, 0.876767, 13.554508], [6.430783, 2.290302, 15.084281], [5.206626, 0.876767, 16.78489], [2.758313, 2.997069, 13.554508], [3.98247, 4.410603, 15.084281], [2.758313, 2.997069, 16.78489], [-2.138314, 7.237672, 13.554508], [3.370391, 1.230151, 15.084281], [-2.138314, 7.237672, 16.78489], [0.31, 5.11737, 13.554508], [1.534157, 6.530905, 15.084281], [0.31, 5.11737, 16.78489], [-0.302079, 1.936918, 13.554508], [0.922078, 3.350452, 15.084281], [-0.302079, 1.936918, 16.78489], [3.370391, 6.177521, 13.554508], [0.31, 0.17, 15.084281], [3.370391, 6.177521, 16.78489], [5.818704, 4.05722, 13.554508], [-1.526235, 5.470754, 15.084281], [5.818704, 4.05722, 16.78489]]}, "relaxed": {"symbols": ["S", "Mo", "Se", "S", "Mo", "Se", "S", "Mo", "Se", "S", "Mo", "Se", "S", "Mo", "Se", "S", "Mo", "Se", "S", "Mo", "Se", "S", "W", "Se", "S", "W", "Se", "S", "W", "Se", "S", "W", "Se", "S", "W", "Se", "S", "W", "Se", "S", "W", "Se"], "cell": [[8.569096, 0.0, 0.0], [-4.284548, 7.421056, 0.0], [0.0, 0.0, 23.952541]], "positions": [[3.672581, 0.707764, 7.000144], [5.508549, 1.059963, 8.523093], [3.672571, 0.707408, 10.2196], [3.061286, 3.886762, 7.000024], [4.897157, 4.240761, 8.523408], [3.061423, 3.889232, 10.216825], [0.612008, 1.76582, 7.0], [2.448768, 2.120662, 8.523095], [0.614872, 1.766774, 10.216632], [2.449404, 7.067945, 7.000122], [7.5e-05, -0.000225, 8.524025], [2.446588, 7.069187, 10.218578], [2.7e-05, 4.947391, 7.001082], [1.83646, 5.301137, 8.522928], [-0.001617, 4.946471, 10.214044], [6.119981, 2.826755, 7.000122], [-0.612109, 3.179652, 8.522798], [6.120993, 2.8249, 10.218811], [-3.06116, 6.008242, 7.000102], [-1.224784, 6.361358, 8.523274], [-3.060738, 6.00661, 10.219315], [5.20729, 0.877856, 13.719274], [6.430444, 2.290766, 15.252223], [5.20674, 0.876588, 16.95186], [2.757695, 2.993144, 13.722557], [3.9825, 4.410179, 15.251793], [2.758091, 2.997091, 16.95232], [-2.137564, 7.238684, 13.720736], [3.37041, 1.229823, 15.251706], [-2.138663, 7.237637, 16.952068], [0.311331, 5.118251, 13.726305], [1.534742, 6.531387, 15.25165], [0.310084, 5.117354, 16.951999], [-0.305072, 1.938327, 13.723097], [0.92205, 3.35006, 15.252261], [-0.30204, 1.936709, 16.952541], [3.370869, 6.175721, 13.720398], [0.309733, 0.169976, 15.250489], [3.3705, 6.177656, 16.951329], [5.818232, 4.058356, 13.721126], [-1.526551, 5.470983, 15.251397], [5.818705, 4.057371, 16.952287]]}}, "notes_on_the_results": {"warnings": ["One barrier is too near zero for this method to settle the type of alignment."]}, "run_times": ["r²SCAN+rVV10 relaxation of a free sheet in VASP, on 10×10 k-points, 2 runs (3 atoms): 259 to 328 s each on 16 vCPUs (AMD EPYC, Intel Xeon).", "r²SCAN and HSE06 bands of a free sheet in VASP, on 18×18 k-points, 2 runs (3 atoms): 279 to 591 s each on 16 vCPUs (AMD EPYC, Intel Xeon).", "r²SCAN bands of a free sheet with spin–orbit coupling in VASP, on 36×36 k-points, 2 runs (3 atoms): 435 to 524 s each on 16 vCPUs (AMD EPYC, Intel Xeon).", "r²SCAN+rVV10 search for the stack's spacing in VASP, on 3×3 k-points (42 atoms): 1,160 s on 16 vCPUs (AMD EPYC).", "r²SCAN+rVV10 relaxation of the stack in VASP, on 3×3 k-points (42 atoms): 1,165 s on 16 vCPUs (AMD EPYC).", "r²SCAN+rVV10 energy and dipole of the stack in VASP, on 3×3 k-points (42 atoms): 914 s on 16 vCPUs (AMD EPYC).", "r²SCAN+rVV10 energy and dipole of the stack's lower sheet in VASP, on 3×3 k-points (21 atoms): 601 s on 16 vCPUs (AMD EPYC).", "r²SCAN+rVV10 energy and dipole of the stack's upper sheet in VASP, on 3×3 k-points (21 atoms): 271 s on 16 vCPUs (AMD EPYC)."]}